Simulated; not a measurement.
{"formula": "ZnSnAsP", "space_group": "R3m", "property": "Mössbauer parameters", "of": {"nucleus": "119Sn"}, "method": {"name": "r²SCAN", "program": "dft", "known_error": "In our tests its isomer shifts missed 27 measured ones by 0.12 mm/s on average, and its splittings were typically a quarter off, and too large for tin(II)."}, "notes": ["The parameters are for atoms at rest. Velocities are for the γ ray of 23.87 keV. The splitting has the sign of eQVzz, for the excited level's tabulated quadrupole moment Q of −132 mb (Stone, IAEA, INDC(NDS)-0833, 2021).", "The isomer shift is against CaSnO₃ or SnO₂, from the density at the nucleus by a straight line that is fitted to the measured shifts of 27 sites. How well it ranks similar crystals hasn't been tested.", "Spin–orbit coupling is left out, which can move the gradients at and beside Sn. In our tests it moved some heavy elements' by next to nothing, and Bi's in Bi₂Se₃ by over half.", "The remaining notes are on the crystal's structure and ground state.", "The ground state's two gaps alone don't show whether spin–orbit coupling has inverted the bands."], "caution": "The crystal's structure or ground state is in some doubt; see the notes after the results.", "values": {"sites": {"Sn": {"isomer_shift_mm_per_s": 1.79, "quadrupole_splitting_mm_per_s": 0.89, "Vzz_1e21_V_per_m2": -10.7, "asymmetry": 0, "Vzz_axis": "along c (towards a neighbouring P)"}}}, "structure": {"cell": {"a": 4.062, "c": 20.121}, "sites": [["Zn", "3a", 0, 0, 0], ["Sn", "3a", 0, 0, 0.4767], ["As", "3a", 0, 0, 0.8699], ["P", "3a", 0, 0, 0.3538]], "relaxed_in": "r²SCAN", "starting_structure": "a calculated one from the Alexandria database"}, "ground_state": {"method": "r²SCAN", "program": "dft", "energy_above_hull_meV_per_atom": 39, "magnetic_order": "none"}, "notes_on_the_results": {"notes": ["By Löwdin's projections, Sn's valence shell holds 1.30 s and 2.24 p electrons, of which the p orbital along the axis of Vzz holds 0.77 electrons, and the two across it 0.74 each on average. These counts move charge from anions to cations, so they compare only between sites with like neighbours, and to about 0.03 electron. In our tests an imbalance of under 0.2 electron followed the gradient poorly. In a few test crystals an s electron was worth about +3.6 mm/s of shift, and a p electron −0.4.", "The remaining notes are on the crystal's structure and ground state.", "In r²SCAN, a gap as narrow as this crystal's is often half the real one, or less."]}, "run_times": {"this_property": ["r²SCAN single point with electric field gradients (4 atoms, 500 k-points): 8 s on 4 vCPUs (AMD EPYC).", "r²SCAN single point (4 atoms, 500 k-points): 11 s on 4 vCPUs (Intel Xeon).", "Together these used 76 vCPU-seconds."]}}